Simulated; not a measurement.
{"formula": "Ti2S3", "space_group": "P-31c", "property": "optical response and colour of a metal", "method": {"name": "r²SCAN", "program": "dft", "known_error": "In our tests on 21 metals, its reflectance near 633 nm missed the measured one by 4 percentage points in the median, but by 19 to 28 in copper, TiN and AuAl₂, and in an earlier test by 38 in VN."}, "notes": ["The spectrum is that of independent particles, without local fields or spin–orbit coupling. The free electrons' damping isn't calculated, but taken as 0.1 eV. The transitions between bands are smeared by 0.1 eV, and their lifetimes, which would smooth peaks and dips, are left out.", "A reflectance is a flat surface's at normal incidence, and the colour is that of its mirror reflection in daylight. They and ε are means over polarisations. The film is free-standing and has that mean ε, and the sunlight is AM1.5G. The sphere is far smaller than the wavelength, and a value for a range is a mean over photon energy. The dip is the lowest clear local minimum from 390 to 750 nm, and its place is only rough.", "The lowest plasmon is taken as the first energy at which ε₁ rises through zero with an ε₂ under 2, or under 5 if that zero is sharp. The strongest peak of energy loss can lie far higher. Over 8 eV ε₁ often grazes zero, so the plasmon can be many eV wide, and another zero could have counted. Its energy hasn't been tested against measurement.", "The remaining notes are on the crystal's structure and ground state.", "The crystal lies 18 meV per atom above another structure of this formula, one built by analogy with a form of Hf₂Se₃, in space group Cc."], "structure": {"cell": {"a": 5.947, "c": 11.547}, "sites": [["Ti", "2b", 0, 0, 0], ["Ti", "2c", "1/3", "2/3", 0.25], ["Ti", "4f", "1/3", "2/3", 0.4993], ["S", "12i", 0.0005, 0.3314, 0.1255]], "relaxed_in": "r²SCAN", "starting_structure": "a guess, made by putting other elements into another crystal's structure, and relaxing or resizing it with learned potentials"}, "values": {"unscreened_plasma_energy_of_free_electrons_eV": 2.5, "least_unscreened_plasma_energy_over_polarisations_eV": 1.11, "polarisation_of_plasmon_and_onset": "across c", "lowest_plasmon_eV": 8.25, "interband_onset_eV": null, "reflectance_percent": {"450 nm": 29, "550 nm": 33, "633 nm": 28, "650 nm": 28}, "permittivity_at_633_nm": {"ε1": 3.9, "ε2": 6.4}, "dip_in_reflectance": {"wavelength_nm": 650, "reflectance_percent": 28}, "interband_ε2": {"0.5 eV": 28, "0.75 eV": 25, "1 eV": 25, "1.25 eV": 15, "1.5 eV": 9.2, "2 eV": 6.4, "3 eV": 7.2, "5 eV": 8.2}, "colour_CIELAB": {"L*": 63, "a*": -5, "b*": 3, "C*": 6}, "sunlight_absorbed_by_an_opaque_piece_percent": 58, "daylight_through_a_10_nm_film_percent": 49, "width_of_hyperbolic_range_eV": 0.0, "absorption_of_a_small_sphere_in_water_um2_per_um3": {"400 to 700 nm": 17, "700 to 1350 nm": 11}, "mean_interband_ε2_from_800_to_2500_nm": 20}, "ground_state": {"method": "r²SCAN", "program": "dft", "energy_above_hull_meV_per_atom": 18, "magnetic_order": "none"}, "notes_on_the_results": {"notes": ["The free electrons' plasma energy is 2.50 eV (3.0 across c and 1.1 along c). The plasmon is given for light polarised across c, where the crystal conducts best. That polarisation's ε₁ first rises through zero at 1.57 eV, but with an ε₂ of 9.5 that is too damped to count as a plasmon. The lowest zero that is sharp, or has little loss, is the plasmon at 8.25 eV.", "Up to 8 eV, the mean ε₂ of the transitions between bands has a local peak of 8.5 at 5.5 eV. For light polarised across c, the ε₂ of the transitions between bands is already over 1 at 0.3 eV, the lowest energy that is looked at, so no onset is given. A clear window, in which it stays under 1 just above the plasmon, is looked for only where the plasmon lies under 5 eV.", "At 633 nm, depending on the polarisation, it reflects 29% across c and 26% along c, a contrast of 4 points by the unrounded values.", "Between 0.5 and 5 eV, a small sphere of it in water absorbs with its most prominent peak at 1.59 eV, where its cross-section for each volume is 18 μm² per μm³ and ε is −0.70 + 6.5i for the polarisation that absorbs most. By 5 eV that cross-section has risen further, to 39. The sphere's plasmon needs ε₁ near −3.5 and a small ε₂.", "From 0.3 eV, the lowest energy that is looked at, to 0.98 eV, ε₁ is negative for one polarisation and positive for another, and that is the widest of several such stretches. But to count as hyperbolic it has to be larger in size than ε₂ in both, and no such range is 0.05 eV wide. Within that stretch it comes nearest at 0.36 eV, where ε is −53 + 48i across c and 31 + 34i along c."]}, "run_times": {"this_property": ["r²SCAN single point with independent-particle optics (20 atoms, 256 k-points, 230 bands, k·p interpolation between the k-points): 55 s on 16 vCPUs (AMD EPYC)."]}}